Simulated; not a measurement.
{"material": "Ag(111) on TaN(10−11) (ε-TaN structure)", "family": "metal films on conducting carbides and nitrides", "design": {"metal": "Ag(111)", "substrate": "epsilon-TaN(10-11)"}, "interface": "Ag(111) on TaN(10−11) (ε-TaN structure)", "metal_structure": "fcc", "model": "A clean film on a clean face, at 0 K. It is strained to a common cell with at least six of its atoms to a layer, and never to a smaller one or a multiple of that, even where the two lattices match, so it usually meets the face at many different sites. The work of adhesion is the work to part them, or twice the metal's surface energy if that is less. The contact angle follows from it by the Young–Dupré equation.", "method": "r²SCAN+rVV10 with PAW at 450 eV, in the DFT code. The learned potential PET-MAD searched for the face's reconstruction and the film's placing, and DFT relaxed the lowest that it found, with the ceramic's lower half held and the film's outer layers rigid. There is no dipole correction. Each material's crystal and surface energy, and an insulator's band edges, were calculated once beforehand, and aren't among this design's timed runs.", "check_against_measurements": {"summary": "The work of adhesion was compared with published wetting, mostly read at second hand (Samsonov 1980, Xiao 1996, Nicholas 1998, Frage 2002, and others). Nearly all is of liquid drops, whose works were divided by 0.78, the median ratio of the liquids' measured tensions to the calculated surface energies. Only six pairs on these crystals were scored, too few for a verdict. Changes between Ag, Cu, Co and Ni on TiN were 0.89 J/m² off, against 1.68 for predicting none. The one change of substrate was 2.7 J/m² off, against a single doubtful angle for Co on ZrN, so the least change is supported only for a change of metal. On TiN and TiC, Ag, Cu, Co and Sn came out 0.5 to 1.2 J/m² too high. Pairs that reacted in the laboratory or were disputed were left out, though some are allowed here, such as Co on TiC. The angle was not scored, and the height is unchecked. Those six are all on the rock salt structure. Two that were found later, Cu on Mo₂C and Ag on Ti₂SnC, were missed by 0.1 and 0.2 J/m². The second was calculated to wet fully, so its value is just twice silver's surface energy. The other structures are unchecked, as are films of Sb, Bi and compounds.", "properties": {"work of adhesion": {"bar": "missed, with an error in a change of 1.30 J/m² where at most 0.45 was allowed, on 4 independent changes where 8 were needed", "least_change_taken_as_resolved": "1.5 J/m²"}}}, "known_limit": "The work to part is the strained film's, while the metal's surface energy is the unstrained one. The contact angle, the cap on the work of adhesion and any interface energy therefore mix the two, and may be biased where the strain changes the film's area by over 5%, as it does in this cell. The size of that bias wasn't calculated.", "work_of_adhesion_J_per_m2": 2.03, "work_to_part_J_per_m2": 2.03, "work_to_part_before_sides_relax_J_per_m2": 2.23, "work_to_part_by_PET_MAD_J_per_m2": 1.43, "contact_angle_degrees": 51, "metal_surface_energy_J_per_m2": 1.24, "ceramic_surface_energy_mean_of_both_faces_J_per_m2": 2.94, "first_layer_above_highest_ceramic_atom_angstrom": 1.88, "first_layer_to_nearest_ceramic_atom": {"Ag–N": {"least_angstrom": 2.16, "mean_angstrom": 2.82}, "Ag–Ta": {"least_angstrom": 2.8, "mean_angstrom": 2.97}}, "in_the_top_angstrom_of_a_cell_of_the_bare_face": "2 N and 2 Ta", "area_angstrom2": 83.3, "film_principal_strains": [0.0396, 0.0128], "angle_as_laid_between_film_shortest_in_plane_bond_and_face_shortest_repeat_degrees": 29.4, "k_mesh": [5, 2, 1], "crystals": ["TaN is indexed in P-62m, with a = 5.189 Å, c = 2.904 Å, as DFT relaxed it. It started from the Crystallography Open Database's entry 2106407, which PET-MAD relaxed first."], "structure_relaxed_by_PET_MAD": {"cell_angstrom": [[-2.264, 4.669, 0.0], [-15.575, -4.669, 0.0], [0.0, 0.0, 28.992]], "elements": ["N", "N", "N", "Ta", "Ta", "Ta", "Ta", "Ta", "Ta", "N", "N", "N", "Ta", "Ta", "Ta", "N", "N", "N", "N", "N", "N", "Ta", "Ta", "Ta", "Ta", "Ta", "Ta", "N", "N", "N", "Ta", "Ta", "Ta", "N", "N", "N", "N", "N", "N", "Ta", "Ta", "Ta", "Ta", "Ta", "Ta", "N", "N", "N", "Ta", "Ta", "Ta", "N", "N", "N", "N", "N", "N", "Ta", "Ta", "Ta", "Ta", "Ta", "Ta", "N", "N", "N", "Ta", "Ta", "Ta", "N", "N", "N", "Ag", "Ag", "Ag", "Ag", "Ag", "Ag", "Ag", "Ag", "Ag", "Ag", "Ag", "Ag", "Ag", "Ag", "Ag", "Ag", "Ag", "Ag", "Ag", "Ag", "Ag", "Ag", "Ag", "Ag", "Ag", "Ag", "Ag", "Ag", "Ag", "Ag", "Ag", "Ag", "Ag", "Ag", "Ag", "Ag", "Ag", "Ag", "Ag", "Ag", "Ag", "Ag", "Ag", "Ag"], "positions_angstrom": [[-6.091, 1.719, 5.5], [-12.038, 1.719, 5.5], [-15.72, -2.95, 5.5], [-2.03, 1.857, 6.058], [-7.976, 1.857, 6.058], [-11.659, -2.812, 6.058], [-5.187, 3.248, 6.386], [-8.869, -1.421, 6.386], [-14.816, -1.421, 6.386], [-3.667, 0.445, 6.328], [-9.614, 0.445, 6.328], [-15.56, 0.445, 6.328], [-5.731, 0.069, 6.712], [-11.678, 0.069, 6.712], [-15.36, -4.6, 6.712], [-3.363, 3.021, 7.314], [-7.045, -1.648, 7.314], [-12.992, -1.648, 7.314], [-1.449, 1.048, 7.854], [-7.396, 1.048, 7.854], [-13.342, 1.048, 7.854], [-3.547, 1.164, 8.384], [-9.494, 1.164, 8.384], [-13.176, -3.505, 8.384], [-6.516, 2.621, 8.793], [-10.199, -2.048, 8.793], [-16.145, -2.048, 8.793], [-5.149, -0.227, 8.791], [-11.096, -0.227, 8.791], [-17.042, -0.227, 8.791], [-3.542, 4.046, 9.193], [-7.224, -0.623, 9.193], [-13.171, -0.623, 9.193], [-4.741, 2.336, 9.752], [-8.424, -2.334, 9.752], [-14.37, -2.334, 9.752], [-2.87, 0.368, 10.292], [-8.821, 0.368, 10.292], [-14.766, 0.376, 10.295], [-4.958, 0.474, 10.849], [-10.91, 0.48, 10.858], [-14.589, -4.187, 10.861], [-2.0, 1.917, 11.263], [-7.945, 1.912, 11.265], [-11.631, -2.746, 11.271], [-2.863, 3.742, 11.262], [-6.55, -0.932, 11.256], [-12.501, -0.921, 11.257], [-4.957, 3.357, 11.643], [-8.647, -1.308, 11.648], [-14.597, -1.3, 11.643], [-6.159, 1.656, 12.189], [-12.115, 1.668, 12.203], [-15.799, -3.0, 12.198], [-4.276, -0.287, 12.756], [-10.233, -0.268, 12.772], [-16.167, -0.257, 12.798], [-2.745, 4.427, 13.317], [-6.423, -0.254, 13.308], [-12.389, -0.234, 13.316], [-3.387, 1.282, 13.755], [-9.304, 1.291, 13.742], [-12.983, -3.344, 13.761], [-4.306, 3.042, 13.676], [-7.99, -1.63, 13.669], [-13.944, -1.607, 13.64], [-6.397, 2.673, 14.04], [-10.087, -1.963, 14.044], [-16.015, -1.98, 14.056], [-1.569, 1.052, 14.469], [-7.489, 1.049, 14.502], [-13.436, 1.06, 14.576], [-9.324, 2.914, 16.452], [-9.179, 5.883, 16.636], [-6.736, 4.307, 16.316], [-11.836, 1.502, 16.553], [-11.812, 4.49, 16.412], [-14.617, 0.139, 16.45], [-14.316, 3.245, 16.349], [-19.526, 3.771, 16.361], [-16.904, 1.942, 16.508], [-22.199, 2.54, 16.468], [-19.642, 0.842, 16.616], [-10.076, 4.392, 18.82], [-7.62, 2.78, 18.804], [-7.435, 5.701, 18.811], [-12.675, 3.095, 18.793], [-10.192, 1.409, 18.811], [-15.252, 1.811, 18.788], [-15.119, 4.745, 18.781], [-17.928, 0.567, 18.827], [-17.774, 3.517, 18.779], [-20.598, -0.641, 18.795], [-20.422, 2.337, 18.804], [-10.8, 5.927, 21.14], [-8.355, 4.23, 21.14], [-5.91, 2.532, 21.14], [-13.426, 4.654, 21.14], [-10.981, 2.956, 21.14], [-16.052, 3.381, 21.14], [-13.607, 1.683, 21.14], [-18.678, 2.107, 21.14], [-16.233, 0.409, 21.14], [-21.304, 0.834, 21.14], [-18.859, -0.864, 21.14], [-9.29, 2.815, 23.492], [-9.109, 5.786, 23.492], [-6.664, 4.088, 23.492], [-11.916, 1.541, 23.492], [-11.736, 4.513, 23.492], [-14.543, 0.268, 23.492], [-14.362, 3.239, 23.492], [-19.433, 3.664, 23.492], [-16.988, 1.966, 23.492], [-22.059, 2.39, 23.492], [-19.614, 0.692, 23.492]]}, "structure_relaxed_by_DFT": {"cell_angstrom": [[-2.264, 4.669, 0.0], [-15.575, -4.669, 0.0], [0.0, 0.0, 28.992]], "elements": ["N", "N", "N", "Ta", "Ta", "Ta", "Ta", "Ta", "Ta", "N", "N", "N", "Ta", "Ta", "Ta", "N", "N", "N", "N", "N", "N", "Ta", "Ta", "Ta", "Ta", "Ta", "Ta", "N", "N", "N", "Ta", "Ta", "Ta", "N", "N", "N", "N", "N", "N", "Ta", "Ta", "Ta", "Ta", "Ta", "Ta", "N", "N", "N", "Ta", "Ta", "Ta", "N", "N", "N", "N", "N", "N", "Ta", "Ta", "Ta", "Ta", "Ta", "Ta", "N", "N", "N", "Ta", "Ta", "Ta", "N", "N", "N", "Ag", "Ag", "Ag", "Ag", "Ag", "Ag", "Ag", "Ag", "Ag", "Ag", "Ag", "Ag", "Ag", "Ag", "Ag", "Ag", "Ag", "Ag", "Ag", "Ag", "Ag", "Ag", "Ag", "Ag", "Ag", "Ag", "Ag", "Ag", "Ag", "Ag", "Ag", "Ag", "Ag", "Ag", "Ag", "Ag", "Ag", "Ag", "Ag", "Ag", "Ag", "Ag", "Ag", "Ag"], "positions_angstrom": [[-6.091, 1.719, 5.5], [-12.038, 1.719, 5.5], [-15.72, -2.95, 5.5], [-2.03, 1.857, 6.058], [-7.976, 1.857, 6.058], [-11.659, -2.812, 6.058], [-5.187, 3.248, 6.386], [-8.869, -1.421, 6.386], [-14.816, -1.421, 6.386], [-3.667, 0.445, 6.328], [-9.614, 0.445, 6.328], [-15.56, 0.445, 6.328], [-5.731, 0.069, 6.712], [-11.678, 0.069, 6.712], [-15.36, -4.6, 6.712], [-3.363, 3.021, 7.314], [-7.045, -1.648, 7.314], [-12.992, -1.648, 7.314], [-1.449, 1.048, 7.854], [-7.396, 1.048, 7.854], [-13.342, 1.048, 7.854], [-3.547, 1.164, 8.384], [-9.494, 1.164, 8.384], [-13.176, -3.505, 8.384], [-6.516, 2.621, 8.793], [-10.199, -2.048, 8.793], [-16.145, -2.048, 8.793], [-5.149, -0.227, 8.791], [-11.096, -0.227, 8.791], [-17.042, -0.227, 8.791], [-3.542, 4.046, 9.193], [-7.224, -0.623, 9.193], [-13.171, -0.623, 9.193], [-4.741, 2.336, 9.752], [-8.424, -2.334, 9.752], [-14.37, -2.334, 9.752], [-2.873, 0.358, 10.278], [-8.822, 0.362, 10.28], [-14.767, 0.366, 10.28], [-4.956, 0.466, 10.836], [-10.911, 0.477, 10.842], [-14.59, -4.195, 10.842], [-1.99, 1.915, 11.232], [-7.932, 1.914, 11.236], [-11.622, -2.746, 11.242], [-2.877, 3.743, 11.23], [-6.562, -0.928, 11.231], [-12.512, -0.917, 11.231], [-4.963, 3.35, 11.636], [-8.651, -1.311, 11.643], [-14.601, -1.307, 11.633], [-6.15, 1.627, 12.17], [-12.108, 1.644, 12.185], [-15.788, -3.031, 12.172], [-4.268, -0.312, 12.724], [-10.233, -0.288, 12.744], [-16.167, -0.287, 12.752], [-2.736, 4.408, 13.286], [-6.412, -0.261, 13.29], [-12.384, -0.248, 13.293], [-3.36, 1.256, 13.704], [-9.294, 1.281, 13.692], [-12.98, -3.365, 13.7], [-4.298, 3.026, 13.627], [-7.985, -1.63, 13.627], [-13.944, -1.616, 13.599], [-6.389, 2.643, 14.037], [-10.098, -1.987, 14.037], [-16.016, -2.01, 14.038], [-1.538, 1.015, 14.437], [-7.481, 1.016, 14.464], [-13.432, 1.027, 14.511], [-9.314, 2.93, 16.352], [-9.206, 5.911, 16.592], [-6.797, 4.387, 16.205], [-11.814, 1.501, 16.518], [-11.81, 4.496, 16.327], [-14.626, 0.143, 16.372], [-14.323, 3.249, 16.281], [-19.56, 3.831, 16.274], [-16.919, 1.96, 16.444], [-22.24, 2.617, 16.372], [-19.725, 0.881, 16.566], [-10.086, 4.393, 18.728], [-7.64, 2.813, 18.715], [-7.446, 5.728, 18.719], [-12.688, 3.108, 18.698], [-10.18, 1.411, 18.73], [-15.262, 1.824, 18.697], [-15.137, 4.754, 18.702], [-17.957, 0.595, 18.736], [-17.798, 3.536, 18.682], [-20.63, -0.617, 18.71], [-20.454, 2.387, 18.714], [-10.8, 5.937, 21.002], [-8.355, 4.24, 21.002], [-5.91, 2.542, 21.002], [-13.426, 4.664, 21.002], [-10.981, 2.966, 21.002], [-16.053, 3.391, 21.002], [-13.608, 1.693, 21.002], [-18.679, 2.117, 21.002], [-16.234, 0.419, 21.002], [-21.305, 0.844, 21.002], [-18.86, -0.854, 21.002], [-9.291, 2.825, 23.355], [-9.11, 5.796, 23.355], [-6.665, 4.098, 23.355], [-11.917, 1.551, 23.355], [-11.736, 4.523, 23.355], [-14.543, 0.278, 23.355], [-14.362, 3.249, 23.355], [-19.433, 3.674, 23.355], [-16.988, 1.976, 23.355], [-22.059, 2.4, 23.355], [-19.614, 0.702, 23.355]]}, "run_times": ["search of a film's placings with PET-MAD (116 atoms): 75 s on 16 vCPUs (AMD EPYC).", "r²SCAN+rVV10 relaxation of a slab, 5 runs (44 to 116 atoms): 96 to 255 s each on 16 vCPUs (AMD EPYC, Intel Xeon)."]}